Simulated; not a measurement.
{"material": "amorphous Fe₆₅B₂₄Ni₁₁", "nominal_atomic_percent": {"B": 24.0, "Fe": 65.0, "Ni": 11.0}, "how_its_cells_were_made": "The learned potential PET-OMat-S 1.0 cooled 4 melts of about 100 atoms (starting temperature 2600 to 2900 K) at 72 to 80 K/ps, with its pressure corrected to DFT's, to 45% of their starting temperature, and then to 300 K in a few ps. VASP, in r²SCAN at one k-point, with collinear spin from a ferromagnetic start, then relaxed each glass's atoms and volume at 0 K. So fast a quench leaves more disorder than a real glass has, and the composition may really crystallise or unmix.", "cell": "Number 3 of 4. One cell's values scatter about the glass's.", "atoms_in_the_cell": {"B": 24, "Fe": 65, "Ni": 11}, "structure": {"method": "A learned potential's quench, relaxed in r²SCAN by VASP.", "cubic_cell_side_angstrom": 10.055, "positions_angstrom": {"B": [[6.13, 3.08, 5.25], [2.55, 0.92, 8.41], [3.83, 4.9, 9.98], [9.28, 1.95, 1.14], [6.63, 6.43, 6.84], [8.89, 5.54, 7.78], [8.32, 1.13, 2.3], [3.7, 9.78, 2.26], [9.9, 1.26, 7.51], [1.17, 3.3, 9.84], [2.97, 3.16, 2.27], [9.46, 8.06, 4.44], [1.73, 6.57, 2.08], [2.61, 4.2, 8.84], [4.55, 5.66, 3.92], [6.12, 3.24, 2.16], [2.49, 8.46, 5.12], [2.88, 8.18, 6.91], [9.54, 6.33, 4.98], [7.39, 2.79, 8.93], [1.37, 1.06, 4.71], [6.73, 8.21, 2.94], [7.56, 9.5, 8.94], [4.57, 3.09, 6.15]], "Fe": [[8.46, 9.31, 3.05], [0.05, 0.17, 1.66], [5.71, 6.52, 2.46], [9.41, 8.71, 10.01], [1.18, 6.84, 4.02], [8.64, 1.13, 9.32], [6.03, 7.06, 4.85], [8.39, 3.4, 2.64], [4.05, 9.82, 7.65], [7.16, 4.9, 1.22], [7.72, 1.1, 7.12], [0.83, 3.01, 1.86], [9.97, 5.31, 2.03], [3.56, 7.71, 9.3], [7.45, 7.54, 1.08], [6.0, 1.06, 8.98], [4.03, 2.38, 8.1], [5.58, 6.23, 9.9], [1.55, 0.08, 6.62], [3.25, 0.28, 4.24], [0.95, 1.13, 9.76], [5.44, 1.02, 5.79], [1.04, 9.3, 3.85], [9.26, 9.33, 7.69], [5.68, 8.74, 9.32], [6.42, 4.53, 3.75], [7.07, 9.91, 1.07], [9.11, 3.59, 10.03], [4.97, 8.49, 1.39], [5.42, 9.71, 3.48], [3.44, 7.79, 3.32], [3.27, 6.45, 5.48], [4.53, 4.44, 1.9], [2.58, 5.06, 3.37], [1.65, 8.92, 8.64], [8.92, 3.39, 7.56], [2.7, 4.18, 6.15], [9.94, 7.69, 2.1], [6.44, 9.03, 7.12], [8.14, 6.47, 3.45], [9.43, 0.07, 5.46], [5.3, 5.02, 5.87], [4.43, 2.86, 3.95], [9.94, 4.28, 4.33], [2.05, 4.75, 0.9], [0.81, 7.85, 6.15], [7.25, 9.19, 4.97], [7.2, 2.19, 0.89], [8.38, 7.42, 6.24], [3.08, 2.58, 0.24], [6.75, 1.65, 3.52], [3.65, 0.18, 0.04], [1.23, 6.87, 0.07], [2.27, 1.13, 2.2], [7.89, 5.06, 5.77], [8.89, 6.03, 10.02], [2.07, 8.75, 1.29], [5.54, 3.5, 9.87], [7.06, 4.92, 8.45], [0.47, 5.27, 6.44], [2.33, 6.28, 7.78], [1.48, 2.62, 7.94], [1.94, 2.89, 4.06], [4.8, 1.56, 1.75], [7.59, 7.38, 8.53]], "Ni": [[3.01, 1.8, 6.0], [4.47, 8.75, 5.56], [10.02, 7.1, 8.19], [0.42, 2.41, 5.88], [0.65, 4.87, 8.77], [8.1, 2.7, 5.2], [6.27, 3.04, 7.25], [4.85, 7.15, 7.37], [3.54, 6.54, 1.26], [4.38, 4.81, 8.06], [9.77, 1.61, 3.64]]}}, "density": {"method": "The volume that VASP's r²SCAN gave after the learned potential's quench.", "known_error": "Against 31 measured amorphous metals it was 3% high on average, and its root-mean-square error in a change was 9%.", "g_per_cm3": 7.41}}